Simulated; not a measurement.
{"series": "Exchange of acac in M(acac)2 with H2, in the gas", "what_changes": "the central atom, M", "about": "These values are gathered from the members' own records, and the series may have further members that aren't given here. A pair of members is compared in the methods that have both. The methods disagree on it if two put it in opposite orders, each by more than any stated margin, and it's otherwise too close to tell if one is within that margin. Signs are counted likewise. A percentage is null where the mean size is within the margin. Agreement between methods doesn't show that they're right.", "quantities": [{"quantity": "the reaction's enthalpy at 298 K, in kJ/mol", "methods_and_checks": ["Single points, in Gaussian bases, on PBE0-D3(BJ) structures, with shared vibrational and spin–orbit terms. CCSD(T) is in a triple-zeta basis, with MP2's correction to quadruple zeta. A member may never have been made. The check that follows covers only the members that are marked as within it. On 30 measured exchange enthalpies (nearly all the mean, per ligand, of replacing all of a centre's halides, methyls or hydrides with HF or water), ωB97M-V is off by a mean of 5 kJ/mol (11%), and passes the marks that were set beforehand."], "members": [{"member": "Co(acac)2", "ωB97M-V": 178.1, "PBE0-D3(BJ)": 171.3, "r²SCAN-D4": 182.5, "ωB97M(2)": 185.5}, {"member": "Ni(acac)2", "note": "ωB97M-V's reaction energy is 28 kJ/mol below CCSD(T)'s 181 (both electronic), so the main value is unsure. In ωB97M-V, Ni(acac)2 is a mixture of spins (⟨S²⟩ is 0.19, against 0.00 for a pure singlet), and its energy isn't corrected for that. In ωB97M-V the triplet of Ni(acac)2 is only 4 kJ/mol higher, which is too little to be sure of its spin. The DFT code warned of NiH(acac) in CCSD(T) (large singles), so that method's value is less sure. Its own record has more doubts. ", "ωB97M-V": 159.3, "PBE0-D3(BJ)": 149.2, "r²SCAN-D4": 182.8, "ωB97M(2)": 202.0, "CCSD(T)": 187.0}, {"member": "Pd(acac)2", "ωB97M-V": 137.8, "PBE0-D3(BJ)": 137.4, "r²SCAN-D4": 162.9, "ωB97M(2)": 158.7, "CCSD(T)": 151.5}, {"member": "Pt(acac)2", "ωB97M-V": 164.1, "PBE0-D3(BJ)": 160.4, "r²SCAN-D4": 176.4, "ωB97M(2)": 182.5, "CCSD(T)": 175.2}, {"member": "Cu(acac)2", "ωB97M-V": 136.2, "PBE0-D3(BJ)": 129.8, "r²SCAN-D4": 143.1, "ωB97M(2)": 138.0}], "agreement": {"margin": 4.0, "all methods": {"on_each_member's_sign": {"agree": 5, "disagree": 0}, "on_each_pair's_order": {"agree": 6, "disagree": 2, "too_close_to_tell": 2}}, "PBE0-D3(BJ) against ωB97M-V": {"on_each_member's_sign": {"agree": 5, "disagree": 0}, "on_each_pair's_order": {"agree": 9, "disagree": 0, "too_close_to_tell": 1}, "mean_difference": -5.48, "mean_absolute_difference_as_percent_of_the_mean_size": 3.5, "mean_absolute_difference_in_changes_between_members_as_percent_of_their_mean_size": 20.4}, "r²SCAN-D4 against ωB97M-V": {"on_each_member's_sign": {"agree": 5, "disagree": 0}, "on_each_pair's_order": {"agree": 7, "disagree": 1, "too_close_to_tell": 2}, "mean_difference": 14.4, "mean_absolute_difference_as_percent_of_the_mean_size": 9.3, "mean_absolute_difference_in_changes_between_members_as_percent_of_their_mean_size": 52.7}, "ωB97M(2) against ωB97M-V": {"on_each_member's_sign": {"agree": 5, "disagree": 0}, "on_each_pair's_order": {"agree": 6, "disagree": 2, "too_close_to_tell": 2}, "mean_difference": 18.2, "mean_absolute_difference_as_percent_of_the_mean_size": 11.8, "mean_absolute_difference_in_changes_between_members_as_percent_of_their_mean_size": 86.6}, "CCSD(T) against ωB97M-V": {"on_each_member's_sign": {"agree": 3, "disagree": 0}, "on_each_pair's_order": {"agree": 2, "disagree": 1}, "mean_difference": 17.5, "mean_absolute_difference_as_percent_of_the_mean_size": 11.4, "mean_absolute_difference_in_changes_between_members_as_percent_of_their_mean_size": 63.1}}}, {"quantity": "the saddle point's enthalpy over the separate reactants at 298 K, in kJ/mol", "methods_and_checks": ["Single points, in Gaussian bases, on PBE0-D3(BJ) structures, with shared vibrational and spin–orbit terms. CCSD(T) is in a triple-zeta basis, with MP2's correction to quadruple zeta. A member may never have been made. The check that follows covers only the members that are marked as within it. A check on 9 measured activation energies (of β-hydride elimination from alkyls of B, Al and Ga, and of the decay of SiH4, Si2H6 and GeH4) missed its marks, as only 5 gave a saddle in PBE0. With ωB97M-V added for such saddles, 9 of the same cases give one, and ωB97M-V is off by a mean of 10 kJ/mol (6.3%), and most on Si2H6, whose saddle lies under its products. Its changes between like molecules are 83% off, and too few are clear for a verdict. Any complex of the two reactants isn't calculated here. Where a Lewis acid meets a base such as NH3 or H2O, the barrier from their complex can be higher by 100 kJ/mol or more."], "members": [{"member": "Co(acac)2", "note": "In enthalpy the saddle lies below the separate products, so parting those takes more than this barrier. Oxidative addition followed by reductive elimination, a common path on a centre with d electrons to spare, wasn't searched.", "ωB97M-V": 130.7, "PBE0-D3(BJ)": 114.5, "r²SCAN-D4": 114.5, "ωB97M(2)": 132.8}, {"member": "Ni(acac)2", "note": "The saddle is a singlet, and leads to products of that spin or to their complex. Reaching the triplet product needs a change of spin, and a saddle in that spin may lie lower. In enthalpy the saddle lies below the separate products, so parting those takes more than this barrier. Oxidative addition followed by reductive elimination, a common path on a centre with d electrons to spare, wasn't searched. ωB97M-V's reaction energy is 28 kJ/mol below CCSD(T)'s 181 (both electronic), so the main value is unsure. In ωB97M-V, Ni(acac)2 is a mixture of spins (⟨S²⟩ is 0.19, against 0.00 for a pure singlet), and its energy isn't corrected for that. In ωB97M-V the triplet of Ni(acac)2 is only 4 kJ/mol higher, which is too little to be sure of its spin. In ωB97M-V, the saddle is a mixture of spins (⟨S²⟩ is 0.17, against 0.00 for a pure singlet), and its energy isn't corrected for that. Its own record has more doubts. ", "ωB97M-V": 131.1, "PBE0-D3(BJ)": 117.5, "r²SCAN-D4": 119.7, "ωB97M(2)": 127.0, "CCSD(T)": 125.4}, {"member": "Pt(acac)2", "note": "In enthalpy the saddle lies below the separate products, so parting those takes more than this barrier. Oxidative addition followed by reductive elimination, a common path on a centre with d electrons to spare, wasn't searched.", "ωB97M-V": 134.3, "PBE0-D3(BJ)": 133.6, "r²SCAN-D4": 136.5, "ωB97M(2)": 140.4, "CCSD(T)": 146.3}, {"member": "Cu(acac)2", "note": "In enthalpy the saddle lies below the separate products, so parting those takes more than this barrier. Oxidative addition followed by reductive elimination, a common path on a centre with d electrons to spare, wasn't searched.", "ωB97M-V": 132.7, "PBE0-D3(BJ)": 115.3, "r²SCAN-D4": 116.7, "ωB97M(2)": 132.5}], "agreement": {"margin": 4.0, "all methods": {"on_each_member's_sign": {"agree": 4, "disagree": 0}, "on_each_pair's_order": {"agree": 0, "disagree": 1, "too_close_to_tell": 5}}, "PBE0-D3(BJ) against ωB97M-V": {"on_each_member's_sign": {"agree": 4, "disagree": 0}, "on_each_pair's_order": {"agree": 0, "disagree": 0, "too_close_to_tell": 6}, "mean_difference": -12.0, "mean_absolute_difference_as_percent_of_the_mean_size": 9.1, "mean_absolute_difference_in_changes_between_members_as_percent_of_their_mean_size": null}, "r²SCAN-D4 against ωB97M-V": {"on_each_member's_sign": {"agree": 4, "disagree": 0}, "on_each_pair's_order": {"agree": 0, "disagree": 0, "too_close_to_tell": 6}, "mean_difference": -10.3, "mean_absolute_difference_as_percent_of_the_mean_size": 8.7, "mean_absolute_difference_in_changes_between_members_as_percent_of_their_mean_size": null}, "ωB97M(2) against ωB97M-V": {"on_each_member's_sign": {"agree": 4, "disagree": 0}, "on_each_pair's_order": {"agree": 0, "disagree": 0, "too_close_to_tell": 6}, "mean_difference": 0.975, "mean_absolute_difference_as_percent_of_the_mean_size": 2.4, "mean_absolute_difference_in_changes_between_members_as_percent_of_their_mean_size": null}, "CCSD(T) against ωB97M-V": {"on_each_member's_sign": {"agree": 2, "disagree": 0}, "on_each_pair's_order": {"agree": 0, "disagree": 0, "too_close_to_tell": 1}, "mean_difference": 3.15, "mean_absolute_difference_as_percent_of_the_mean_size": 6.7, "mean_absolute_difference_in_changes_between_members_as_percent_of_their_mean_size": null}}}]}